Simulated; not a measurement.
{"material": "amorphous W₅₁Y₂₀Pd₁₇Al₁₂", "nominal_atomic_percent": {"Al": 12.0, "Pd": 17.0, "W": 51.0, "Y": 20.0}, "how_its_cells_were_made": "The learned potential PET-MAD-S 1.6 cooled 6 melts of about 100 atoms (starting temperature 2900 to 3200 K) at 32 to 35 K/ps, with its pressure corrected to DFT's, to 45% of their starting temperature, and then to 300 K in a few ps. VASP, in r²SCAN at one k-point, without spin, then relaxed each glass's atoms and volume at 0 K. So fast a quench leaves more disorder than a real glass has, and the composition may really crystallise or unmix.", "caution": "Some of these results are doubtful; see the notes after them.", "cell": "Number 2 of 6. One cell's values scatter about the glass's.", "atoms_in_the_cell": {"Al": 12, "Pd": 17, "W": 51, "Y": 20}, "structure": {"method": "A learned potential's quench, relaxed in r²SCAN by VASP.", "cubic_cell_side_angstrom": 12.39, "positions_angstrom": {"Al": [[7.26, 10.66, 4.12], [7.01, 2.31, 2.18], [4.21, 3.85, 10.09], [0.0, 3.77, 6.1], [6.55, 6.03, 3.9], [2.3, 6.3, 12.04], [11.18, 1.7, 7.39], [3.27, 8.96, 9.57], [1.79, 6.68, 2.61], [4.2, 9.59, 7.32], [3.25, 8.21, 5.08], [9.7, 8.01, 8.83]], "Pd": [[6.67, 9.98, 6.68], [4.82, 4.6, 12.27], [9.93, 9.37, 4.14], [5.54, 4.26, 2.42], [5.63, 8.4, 4.09], [2.63, 4.46, 1.48], [10.96, 1.91, 5.05], [10.02, 7.26, 0.49], [7.51, 5.21, 6.5], [0.5, 10.5, 11.04], [7.14, 6.26, 0.72], [0.76, 8.44, 4.06], [8.59, 2.01, 6.46], [2.24, 7.82, 7.49], [12.23, 11.86, 6.43], [11.13, 5.89, 5.72], [0.05, 5.71, 0.82]], "W": [[1.46, 1.74, 7.14], [2.35, 11.48, 0.83], [11.5, 11.88, 0.76], [1.23, 3.69, 11.58], [0.27, 0.16, 9.05], [6.31, 9.77, 11.86], [3.64, 5.55, 4.1], [11.86, 2.63, 9.81], [5.74, 0.5, 3.83], [1.15, 1.45, 4.49], [6.3, 2.33, 11.92], [3.31, 1.88, 11.96], [4.04, 2.68, 7.74], [4.54, 1.26, 1.68], [8.59, 0.95, 3.7], [4.97, 10.67, 2.09], [8.08, 7.95, 11.08], [4.66, 10.76, 4.98], [2.64, 3.78, 5.73], [9.2, 2.65, 10.86], [4.89, 1.19, 9.81], [1.36, 1.47, 1.76], [2.96, 12.25, 3.39], [7.66, 6.3, 9.07], [2.21, 10.94, 5.76], [9.06, 1.11, 0.66], [9.26, 0.9, 8.85], [3.51, 9.45, 12.09], [5.38, 10.79, 9.63], [1.31, 10.3, 8.21], [11.44, 2.48, 0.16], [3.72, 1.12, 5.6], [8.78, 10.72, 12.21], [11.08, 1.38, 2.55], [7.43, 0.25, 10.61], [9.43, 11.35, 2.46], [7.5, 4.72, 11.03], [8.38, 10.52, 9.37], [7.05, 12.02, 1.4], [3.36, 12.23, 7.9], [6.59, 8.63, 8.93], [4.93, 12.02, 12.05], [10.47, 9.31, 11.12], [2.77, 9.65, 2.85], [10.5, 12.35, 10.83], [3.37, 2.76, 3.45], [2.8, 11.62, 10.39], [0.81, 0.81, 11.58], [2.26, 1.99, 9.58], [1.54, 6.1, 5.47], [10.99, 10.4, 8.81]], "Y": [[0.29, 4.08, 3.09], [0.45, 7.85, 9.89], [10.74, 5.42, 10.93], [7.81, 8.63, 1.98], [9.93, 4.46, 8.0], [5.92, 3.29, 5.2], [8.23, 7.82, 5.9], [5.08, 6.86, 10.73], [4.75, 6.14, 7.05], [4.6, 7.28, 1.65], [9.51, 11.45, 6.15], [12.38, 11.14, 3.53], [6.43, 0.28, 7.15], [1.58, 4.89, 8.52], [10.87, 6.98, 3.14], [11.85, 8.57, 6.48], [6.91, 3.21, 8.68], [9.23, 4.06, 4.53], [0.42, 8.76, 0.89], [9.13, 4.28, 1.21]]}}, "density": {"method": "The volume that VASP's r²SCAN gave after the learned potential's quench.", "known_error": "Against 31 measured amorphous metals it was 3% high on average, and its root-mean-square error in a change was 9%.", "g_per_cm3": 11.6}, "resistivity": {"method": "Calculated by the Kubo–Greenwood formula, in r²SCAN without spin, by our plane-wave PAW DFT code, at 500 eV on a shifted 3×3×3 mesh. The formula's delta function is broadened to a half-width of 0.1 eV at 1/e of its height. The conductivity is averaged over the axes. The structure is VASP's relaxed one, with no thermal motion, so the temperature enters only by the Fermi function. Spin–orbit coupling, localisation beyond the cell, and a real sample's impurities, voids and surfaces are left out.", "known_error": "It narrowly missed our bar on 93 measured amorphous metals with under 40% of Mn, Fe and Co. It was about 10% low on average, and the root-mean-square error of the logarithm was 26% (32% among films), against 53% for one constant. By a split made afterwards, the 71 that are based on transition metals give 21% against 28%, with 83% of clearly different pairs in the right order, where our bar is 85%. All ten that measure over 300 µΩ cm came out at 0.4 to 0.7 of that. Only one of the 93 held nitrogen, and none was a boride or phosphide of an early transition metal.", "at_300_k_microohm_cm": 200.0, "at_other_broadenings_microohm_cm": {"0.05 eV": 210.0, "0.2 eV": 192.0, "0.4 eV": 177.0}, "notes_on_the_results": {"cautions": ["The ten checked alloys that were calculated at over 200 µΩ cm came out at 0.5 to 1.4 of their measured values, and mostly too low."]}}, "density_of_states": {"method": "Our sums over the same levels, in r²SCAN without spin, by our plane-wave PAW DFT code, each broadened by exp(−x²/s²) with s = 0.15 eV, and counting both spins.", "known_error": "It wasn't checked against measurements. A measured Sommerfeld coefficient is larger than the bare one, by the electrons' coupling to vibrations and spins.", "at_the_fermi_level_per_ev_and_atom": 0.64}, "notes_on_the_results": {"caution": ["Some or all of this alloy's cells have partly unmixed, into domains about as wide as a cell. So the values can depend on the cell's size, and needn't be a uniform glass's."]}, "run_times": ["r²SCAN ground state and Kubo–Greenwood sums in our DFT code (100 atoms): 332 s on 16 vCPUs (AMD EPYC)."]}